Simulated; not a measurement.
{"material": "amorphous SiO₂/largely crystalline HfO₂ with an oxide layer of La", "family": "dipole layers between amorphous silica and largely crystalline hafnia", "design": {"dopant": "La", "codopant": null, "share": 50}, "added_cations_1e14_per_cm2": {"La": 7.26}, "method": "Learned potentials made this structure. NEP89 quenched the two films, and PET-MAD relaxed them, and then, with every mass set to 25 u, melted the middle of the stack at 5000 K, held it at 3200 K for 4.5 ps, cooled it to 1400 K in 9 ps and then to 100 K, and relaxed it. r²SCAN at 500 eV (PAW, Γ point, dipole correction) then relaxed it for up to 12 steps, towards 0.12 eV/Å. Atoms tagged 0 stayed where the potentials put them, and those tagged 2 moved as one body. The undoped stacks' and crystalline oxides' values were calculated beforehand in the DFT code, with the same PAW files. A threshold shift is the vacuum step of a blank, which is the same stack with a layer of HfO₂, less this stack's.", "check_against_measurements": "This method missed its check: for six elements, differences between mean shifts were 0.32 V off, where 0.25 was allowed and predicting no change gives 0.44. That supports a large change's direction, and not its size. The other quantities are unchecked.", "limits": "There is no silicon channel, gate metal or fixed charge, and the layer was put at the interface by hand. The potentials have no explicit long-range electrostatics. PET-MAD's energies favour large dipoles more than r²SCAN's do, so it probably exaggerates differences between layers. The slab's free faces can set its gap. The melt's height is fixed by an assumed volume for each oxide, which the added thickness mostly repeats.", "note": "This is one small glass. Its step scatters from glass to glass by 0.6 to 1.2 V, depending on the layer, so only the mean of many is a prediction. A state's shares are as the DFT code divides it among the atoms, and another division would give other shares.", "zero_of_the_shifts": "The blank only adds HfO₂ to HfO₂, which should shift nothing, yet its vacuum step lies 0.26 ± 0.05 V from that of the stack with no layer, for an unknown cause. So the zero of these shifts is unsure by about that much, and those from the blank were mostly more negative than the measured ones.", "threshold_shift_of_all_cells_V": {"mean": -0.573, "standard_error": 0.06, "cells": 127, "mean_from_the_stack_with_no_layer": -0.309}, "r2SCAN": {"vacuum_step_hafnia_less_silica_eV": -0.817, "slab_gap_eV": 4.177, "highest_filled_state_shares": {"Si": 0.01, "O": 0.94, "Hf": 0.02, "La": 0.02}, "lowest_empty_state_shares": {"Si": 0.0, "O": 0.39, "Hf": 0.58, "La": 0.03}, "threshold_shift_V": -1.024, "largest_force_left_eV_per_angstrom": 0.08, "dopants": {"La": {"effective_coordination_number": 5.2, "oxygen_bond_angstrom": 2.424, "share_of_its_oxygens_on_Si": 0.69, "share_of_its_oxygens_on_Hf": 0.44}}, "Si_O_Si_bridges": 37, "oxygens_on_one_Si": 22, "O_O_bonds": 0}, "structure_from_the_learned_potentials": {"cell_angstrom": [10.5, 10.5, 30.0], "elements": "Si O O O O Si Si O O O Si O Si O O Si Si O Si Si O O O O O O O Si O O Si O O O O O O O Si O Si Si O O Si O Si O O O O Si O O O O Si O O O Si O O Si O O Si O O Si Si Si O O O O Hf O O Hf Hf O O O O O Hf O O O O O Hf O O O Hf O O O O O O Hf O O Hf Hf Hf O O O O O Hf O O Hf Hf Hf O O Hf O O Hf O O O O Hf Hf O O Hf O Hf O Hf Hf O Hf Hf O O O La La La La O O La La O O La La O O O O O O", "tags": "11111010010010001101010101001101001111001001101010010010000111100101101111211121121112111212112221221111212212122111111222222121212211222212222211111111111111111111", "positions_angstrom": [[4.65, 0.698, 17.126], [0.009, 9.984, 12.268], [9.007, 8.579, 10.423], [7.625, 3.209, 17.017], [0.33, 4.245, 12.537], [1.683, 9.349, 6.115], [9.154, 7.036, 9.78], [3.358, 4.165, 8.711], [4.925, 0.256, 5.873], [6.107, 6.686, 11.467], [9.61, 0.079, 6.3], [5.833, 0.377, 8.34], [3.583, 2.223, 11.643], [0.012, 7.313, 8.992], [5.95, 8.423, 5.544], [5.747, 9.278, 8.61], [8.522, 2.297, 10.188], [3.439, 3.815, 11.724], [7.364, 8.308, 6.388], [6.501, 2.396, 12.622], [2.105, 6.207, 7.959], [4.73, 5.905, 14.183], [8.967, 1.576, 6.122], [1.122, 9.272, 14.809], [4.511, 8.769, 7.664], [5.353, 8.738, 10.072], [7.072, 8.589, 7.971], [4.584, 9.181, 6.07], [9.065, 0.826, 10.665], [2.406, 1.363, 12.415], [1.116, 0.447, 8.42], [5.078, 1.691, 12.204], [8.209, 4.13, 6.812], [3.106, 8.949, 5.392], [7.62, 1.702, 13.562], [6.2, 7.617, 15.261], [7.318, 2.745, 11.187], [5.663, 3.248, 18.97], [8.014, 2.541, 7.044], [8.266, 6.064, 8.712], [0.28, 7.862, 14.467], [0.682, 6.831, 7.587], [0.907, 7.991, 6.509], [3.712, 7.758, 11.987], [4.793, 7.376, 10.853], [1.533, 2.036, 8.405], [6.906, 4.52, 16.437], [8.243, 2.182, 8.616], [1.382, 5.194, 10.312], [2.145, 10.183, 7.427], [6.48, 2.259, 6.636], [9.969, 9.934, 10.758], [10.131, 0.107, 7.857], [10.202, 5.732, 6.931], [10.266, 1.609, 15.215], [7.892, 6.78, 6.218], [8.597, 5.654, 7.162], [3.987, 2.076, 7.445], [8.492, 9.428, 5.98], [9.409, 5.982, 11.023], [4.778, 4.24, 14.483], [3.858, 6.392, 9.902], [5.382, 4.104, 15.986], [5.31, 1.259, 7.077], [0.48, 10.253, 5.421], [3.519, 1.846, 10.028], [3.064, 2.584, 8.644], [0.881, 10.222, 9.889], [3.606, 9.876, 17.131], [2.675, 5.5, 9.278], [4.64, 7.196, 15.318], [10.462, 4.693, 11.043], [0.354, 7.918, 20.586], [5.327, 0.483, 18.695], [2.014, 9.343, 22.794], [3.857, 0.255, 20.931], [7.316, 9.452, 19.198], [2.263, 8.084, 18.724], [9.012, 9.343, 22.793], [2.11, 6.744, 20.411], [1.988, 1.658, 20.499], [3.764, 9.017, 24.607], [3.931, 5.572, 20.711], [9.164, 2.929, 18.996], [5.509, 8.338, 19.025], [2.01, 1.37, 22.593], [2.223, 8.209, 16.546], [9.175, 5.483, 18.949], [3.638, 2.749, 20.395], [5.513, 4.091, 22.793], [7.158, 0.248, 20.816], [9.014, 4.095, 22.796], [5.507, 6.958, 20.575], [3.723, 8.06, 20.832], [3.763, 1.324, 24.547], [0.262, 6.576, 24.557], [3.765, 10.456, 23.076], [1.984, 0.18, 19.129], [7.264, 6.575, 24.552], [2.014, 4.094, 22.791], [0.306, 2.768, 20.896], [9.082, 0.231, 18.99], [8.994, 8.179, 18.888], [5.464, 1.801, 20.438], [0.266, 3.765, 24.606], [7.337, 8.005, 20.741], [5.513, 7.87, 24.183], [0.262, 10.458, 23.077], [7.492, 4.082, 19.164], [7.262, 3.765, 24.608], [9.151, 7.824, 14.449], [0.262, 9.018, 24.606], [9.011, 1.371, 22.596], [1.517, 2.782, 18.58], [0.257, 4.178, 19.413], [0.282, 5.466, 21.01], [7.318, 2.739, 20.755], [9.038, 1.574, 20.52], [9.044, 6.837, 20.475], [9.012, 7.871, 24.183], [9.014, 6.622, 22.599], [3.765, 6.574, 24.555], [5.513, 2.619, 24.182], [5.511, 1.37, 22.596], [0.263, 1.324, 24.549], [3.755, 9.442, 19.346], [7.261, 9.016, 24.607], [1.81, 5.423, 18.909], [5.511, 6.618, 22.599], [0.213, 0.198, 20.963], [9.013, 2.619, 24.182], [2.012, 7.872, 24.186], [5.702, 0.813, 15.964], [7.154, 5.481, 20.75], [0.264, 5.21, 23.083], [5.514, 9.341, 22.79], [3.764, 5.208, 23.081], [7.264, 1.324, 24.553], [0.228, 9.437, 19.25], [7.264, 5.207, 23.081], [2.012, 6.622, 22.602], [2.013, 2.62, 24.178], [7.264, 10.458, 23.079], [3.763, 3.766, 24.606], [7.735, 5.294, 15.296], [3.261, 3.804, 14.457], [8.277, 7.398, 16.68], [2.421, 9.426, 12.84], [1.432, 1.141, 16.825], [7.297, 6.491, 13.348], [3.529, 8.277, 14.792], [0.781, 6.987, 15.793], [3.681, 4.11, 18.229], [10.43, 1.811, 13.085], [9.75, 3.383, 10.362], [7.514, 9.495, 17.167], [2.484, 5.477, 12.893], [7.92, 1.059, 15.994], [0.631, 9.472, 17.273], [3.831, 6.741, 16.669], [3.633, 1.954, 17.142], [6.738, 5.529, 17.729], [0.996, 7.343, 13.108], [5.965, 3.791, 13.406]]}, "structure_after_r2SCAN": {"cell_angstrom": [10.5, 10.5, 30.0], "elements": "Si O O O O Si Si O O O Si O Si O O Si Si O Si Si O O O O O O O Si O O Si O O O O O O O Si O Si Si O O Si O Si O O O O Si O O O O Si O O O Si O O Si O O Si O O Si Si Si O O O O Hf O O Hf Hf O O O O O Hf O O O O O Hf O O O Hf O O O O O O Hf O O Hf Hf Hf O O O O O Hf O O Hf Hf Hf O O Hf O O Hf O O O O Hf Hf O O Hf O Hf O Hf Hf O Hf Hf O O O La La La La O O La La O O La La O O O O O O", "tags": "11111010010010001101010101001101001111001001101010010010000111100101101111211121121112111212112221221111212212122111111222222121212211222212222211111111111111111111", "positions_angstrom": [[4.978, 0.839, 16.923], [0.09, 9.993, 12.241], [9.021, 8.586, 10.433], [8.002, 3.334, 16.831], [0.412, 4.303, 12.536], [1.683, 9.349, 6.115], [9.149, 7.039, 9.778], [3.358, 4.165, 8.711], [4.925, 0.256, 5.873], [6.278, 6.654, 11.283], [9.61, 0.079, 6.3], [5.833, 0.377, 8.34], [3.701, 2.256, 11.623], [0.012, 7.313, 8.992], [5.95, 8.423, 5.544], [5.747, 9.278, 8.61], [8.595, 2.314, 10.166], [3.528, 3.842, 11.704], [7.364, 8.308, 6.388], [6.633, 2.418, 12.553], [2.105, 6.207, 7.959], [4.988, 5.978, 14.067], [8.967, 1.576, 6.122], [1.403, 9.396, 14.634], [4.511, 8.769, 7.664], [5.354, 8.748, 10.07], [7.072, 8.589, 7.971], [4.584, 9.181, 6.07], [9.135, 0.842, 10.638], [2.544, 1.396, 12.419], [1.116, 0.447, 8.42], [5.199, 1.715, 12.145], [8.209, 4.13, 6.812], [3.106, 8.949, 5.392], [7.792, 1.714, 13.431], [6.47, 7.721, 15.09], [7.38, 2.797, 11.11], [6.078, 3.413, 18.798], [8.014, 2.541, 7.044], [8.266, 6.064, 8.712], [0.531, 7.998, 14.358], [0.682, 6.831, 7.587], [0.907, 7.991, 6.509], [3.878, 7.646, 11.987], [4.898, 7.308, 10.792], [1.533, 2.036, 8.405], [7.265, 4.629, 16.251], [8.243, 2.182, 8.616], [1.404, 5.22, 10.304], [2.145, 10.183, 7.427], [6.48, 2.259, 6.636], [10.006, 9.933, 10.756], [10.131, 0.107, 7.857], [10.202, 5.732, 6.931], [10.526, 1.717, 15.11], [7.892, 6.78, 6.218], [8.597, 5.654, 7.162], [3.987, 2.076, 7.445], [8.492, 9.428, 5.98], [9.434, 5.989, 11.027], [5.025, 4.331, 14.416], [3.898, 6.386, 9.848], [5.714, 4.231, 15.883], [5.31, 1.259, 7.077], [0.48, 10.253, 5.421], [3.549, 1.851, 10.02], [3.064, 2.584, 8.644], [0.915, 10.201, 9.871], [3.948, 10.014, 16.945], [2.675, 5.5, 9.278], [4.92, 7.283, 15.171], [10.513, 4.718, 11.048], [0.772, 8.09, 20.427], [5.683, 0.659, 18.476], [2.445, 9.518, 22.609], [4.291, 0.429, 20.742], [7.743, 9.607, 19.048], [2.649, 8.254, 18.568], [9.443, 9.518, 22.608], [2.527, 6.917, 20.234], [2.407, 1.837, 20.316], [4.195, 9.192, 24.422], [4.354, 5.753, 20.522], [9.579, 3.104, 18.815], [5.927, 8.513, 18.86], [2.44, 1.546, 22.408], [2.549, 8.351, 16.409], [9.586, 5.663, 18.752], [4.055, 2.924, 20.227], [5.944, 4.266, 22.608], [7.57, 0.429, 20.625], [9.445, 4.27, 22.611], [5.917, 7.139, 20.402], [4.137, 8.242, 20.655], [4.194, 1.499, 24.362], [0.693, 6.751, 24.372], [4.196, 10.631, 22.891], [2.393, 0.35, 18.962], [7.694, 6.75, 24.367], [2.445, 4.27, 22.606], [0.723, 2.951, 20.724], [9.499, 0.404, 18.81], [9.412, 8.345, 18.728], [5.874, 1.973, 20.25], [0.697, 3.94, 24.421], [7.757, 8.179, 20.581], [5.944, 8.046, 23.998], [0.693, 10.633, 22.892], [7.905, 4.244, 18.99], [7.693, 3.94, 24.423], [9.407, 7.985, 14.355], [0.693, 9.194, 24.421], [9.442, 1.546, 22.411], [1.923, 2.95, 18.416], [0.668, 4.353, 19.236], [0.692, 5.64, 20.826], [7.741, 2.917, 20.579], [9.458, 1.755, 20.335], [9.464, 6.999, 20.297], [9.443, 8.046, 23.998], [9.445, 6.797, 22.414], [4.195, 6.75, 24.37], [5.943, 2.794, 23.997], [5.942, 1.545, 22.411], [0.694, 1.5, 24.364], [4.162, 9.614, 19.161], [7.692, 9.191, 24.422], [2.22, 5.598, 18.738], [5.942, 6.793, 22.414], [0.633, 0.376, 20.783], [9.444, 2.795, 23.997], [2.443, 8.047, 24.001], [5.992, 0.923, 15.726], [7.59, 5.658, 20.563], [0.694, 5.385, 22.898], [5.945, 9.516, 22.606], [4.195, 5.384, 22.896], [7.695, 1.499, 24.368], [0.644, 9.603, 19.094], [7.694, 5.382, 22.896], [2.443, 6.797, 22.417], [2.444, 2.795, 23.994], [7.695, 10.633, 22.894], [4.194, 3.941, 24.421], [8.046, 5.381, 15.063], [3.499, 3.924, 14.489], [8.615, 7.493, 16.555], [2.626, 9.441, 12.662], [1.771, 1.326, 16.656], [7.518, 6.645, 13.197], [3.8, 8.358, 14.649], [1.056, 7.135, 15.681], [4.072, 4.271, 18.04], [10.6, 1.845, 12.969], [9.835, 3.39, 10.357], [7.887, 9.613, 17.017], [2.621, 5.521, 12.922], [8.215, 1.141, 15.832], [1.025, 9.64, 17.113], [4.146, 6.839, 16.542], [3.981, 2.104, 16.952], [7.14, 5.667, 17.526], [1.186, 7.419, 12.992], [6.134, 3.809, 13.318]]}, "run_times": ["melt and quench of 2 cells with the learned potential PET-MAD, 64 runs (164 atoms): 2,375 to 5,383 s each on 4 vCPUs (AMD EPYC, Intel Xeon).", "r²SCAN relaxation, 128 runs (164 atoms): 133 to 978 s each on 16 vCPUs (AMD EPYC, Intel Xeon).", "HSE06 single point, 4 runs (164 atoms): 462 to 799 s each on 16 vCPUs (AMD EPYC, Intel Xeon)."]}